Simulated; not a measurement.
{"formula": "Na3Tm3ZrS8", "space_group": "R-3m", "property": "relaxed structure and formation energy", "method": {"name": "r²SCAN", "program": "our DFT code", "known_error": "On compounds of trivalent lanthanides with 4f in the core in our tests, it missed measured volumes by 1.5% and five formation enthalpies by 0.1 eV per atom on average. Its competing phases and elements may have used any of our builds. Put on one zero, their energies agreed within 0.13 meV per atom in nine of ten, but about one magnetic run in fifty ended in another state."}, "notes": ["A learned potential took the relaxation's first steps, and DFT finished it. No distortion of lower symmetry was looked for, except any that an order of spins or orbitals brings, so the crystal may be unstable against one.", "The hull is built from a list of measured and predicted phases of these elements, in the same method. Most of those were relaxed by a learned potential and then loosely by DFT, which in a few left the potential's cell as it was.", "A label such as S1 counts that element's sites, in the structure's order.", "Our list of phases has no other structure of this formula, so none was compared.", "Tm is calculated as trivalent, with its 4f electrons held in the core, so their moment and levels are left out. Its PAW file is pslibrary's, regenerated with an added f projector that was set by agreement with VASP.", "Holding 4f in the core leaves false steps in formation energy from one lanthanide to the next. The energy above the hull mostly cancels these steps. A frozen 4f shell overstates the lanthanides' contraction. In our r²SCAN tests against measured cells, insulators' volumes were typically 2% too large with Pr or Nd and 1 to 2% too small with Dy to Tm, against 0.5% too large with Y, La or Lu. Tm's empty 4f level may really lie below the conduction band, and narrow the gap.", "The gap in r²SCAN is usually too narrow, unless a real 4f level lies inside it."], "values": {"formation_energy_eV_per_atom": -2.086, "energy_above_hull_meV_per_atom": 0, "band_gap_eV": 2.2, "gap_is_direct": true, "least_direct_gap_eV": 2.2, "density_g_per_cm3": 4.44, "volume_Å3_per_atom": 23.0, "magnetic_order_without_4f_moments": "none", "dimensions_of_bonding": 3, "is_polar": false, "nearest_neighbours_Å": {"Zr–S": 2.59, "Tm–S": 2.69, "Na–S": 2.89}, "neighbours": {"Na": "6 S at 2.89 Å [NaS₆ octahedron, angles 80 to 100°]", "Tm": "6 S (2 at 2.69 and 4 at 2.70 Å) [TmS₆ octahedron, angles 84 to 96°]", "Zr": "6 S at 2.59 Å [ZrS₆ octahedron]", "S1": "3 Tm at 2.69 Å and 3 Na at 2.89 Å", "S2": "1 Zr at 2.59 Å, 2 Tm at 2.70 Å and 2 Na at 2.89 Å"}, "shortest_distances_of_other_pairs_Å": {"Na–Na": 3.87, "Tm–Tm": 3.87, "Tm–Zr": 3.87}, "lowest_mixture_of_other_formulas": [{"formula": "NaTmS2", "space_group": "R-3m", "share_of_atoms": 0.8, "formation_energy_eV_per_atom": -2.156, "structure_is_from": "the Materials Project"}, {"formula": "ZrS2", "space_group": "P-3m1", "share_of_atoms": 0.2, "formation_energy_eV_per_atom": -1.793, "structure_is_from": "the Materials Project"}], "energy_above_that_mixture_meV_per_atom": -2}, "structure": {"cell": {"a": 7.737, "c": 19.967}, "sites": [["Na", "9d", 0.5, 0, 0.5], ["Tm", "9e", 0.5, 0, 0], ["Zr", "3a", 0, 0, 0], ["S", "6c", 0, 0, 0.2583], ["S", "18h", 0.1605, 0.8395, 0.0726]], "relaxed_in": "r²SCAN", "before_relaxation": {"source": "a calculated one from the Alexandria database", "space_group": "R-3m", "cell": {"a": 7.763, "c": 20.255}, "sites": [["Na", "9d", 0.5, 0, 0.5], ["Tm", "9e", 0.5, 0, 0], ["Zr", "3a", 0, 0, 0], ["S", "6c", 0, 0, 0.2588], ["S", "18h", 0.1606, 0.8394, 0.0721]]}}, "notes_on_the_results": {"notes": ["Through its 6 S, Na shares edges with 4 Na, 4 Tm and 2 Zr, and corners with 6 Tm. Through its 6 S, Tm shares edges with 4 Na, 4 Tm and 2 Zr, and corners with 6 Na. Through its 6 S, Zr shares edges with 6 Na and 6 Tm.", "The formation energy is relative to bcc Na, hcp Tm (taken without spin, though weak 5d moments would lower that metal by about 25 meV per atom in r²SCAN with 4f frozen), ω-Zr (lower in r²SCAN than its usual form) and orthorhombic S₈.", "No moments survive from a start with parallel spins.", "The band gap is direct, at Γ."]}, "run_times": {"relaxation_and_ground_state": ["The learned potential PET-OMat, first guess at the structure, which DFT may not use (15 atoms): 13 s on 4 vCPUs (AMD EPYC).", "Our DFT code, r²SCAN single point, 2 runs (15 atoms): 30 s (3×3×3 k-mesh, spin-polarised) and 30 s (5×5×5 k-mesh) on 4 vCPUs (Intel Xeon).", "Our DFT code, r²SCAN relaxation (15 atoms, 3×3×3 k-mesh, 5 steps): 19 s on 4 vCPUs (Intel Xeon).", "Our DFT code, r²SCAN single point with band energies, 2 runs (15 atoms, 3×3×3 k-mesh): 11 s (bands at 3 k-points) and 29 s (bands at 39 k-points) on 4 vCPUs (Intel Xeon).", "Together these used 8.8 vCPU-minutes."]}}